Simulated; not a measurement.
{"formula": "VNiRuAl", "space_group": "F-43m", "property": "magnetic ground state among collinear orders", "method": {"name": "r²SCAN", "program": "dft", "known_error": "On metals of V to Ni other than oxides and halides in our tests, it told rightly whether a magnet has a net moment or is an antiferromagnet in 82 of 96, made strong magnets' net moments 14% too large on average, and gave moments to 13 of 22 that have no magnetic order. Its competing phases and elements may have used any of our builds. Put on one zero, their energies agreed within 0.13 meV per atom in nine of ten, but about one magnetic run in fifty ended in another state."}, "notes": ["The moments are spins alone, and a site's is that within a sphere whose radius is about 0.4 of its atom's shortest bond.", "The polarisation is averaged over about 0.1 eV.", "In our tests r²SCAN made most magnetic metals' net moments too large, a few by over half. A weak moment can be several times too large, and even a large one may not be real."], "caution": "Some of these results are doubtful; see the notes after them.", "structure": {"cell": {"a": 5.889}, "sites": [["V", "4a", 0, 0, 0], ["Ni", "4c", 0.25, 0.25, 0.25], ["Ru", "4d", 0.75, 0.75, 0.75], ["Al", "4b", 0.5, 0.5, 0.5]], "relaxed_in": "r²SCAN", "starting_structure": "a calculated one from the Open Quantum Materials Database"}, "values": {"magnetic_order": "ferromagnetic", "kind_of_order_is_decided_in_this_method": true, "net_moment_μB_per_formula_unit": 2.0, "magnetisation_T": 0.46, "site_moments_μB": {"V": 1.05, "Ni": 0.85, "Ru": 0.06}, "spin_polarisation_at_fermi_level_percent": 96, "whole_band_gap_of_the_insulating_spin_eV": 0.48, "list_of_orders": [{"order": "parallel spins", "energy_meV_per_magnetic_atom": 0}, {"order": "spins opposed in 1/4 of the Ni–V pairs at 2.55 Å, half of the Ni–Ni pairs at 4.16 Å and 3/4 of the Ni–V pairs at 4.88 Å (0.6 μB on V)", "energy_meV_per_magnetic_atom": 51}, {"order": "spins opposed in 1/4 of the Ni–V pairs at 2.55 Å, half of the Ni–Ni pairs at 4.16 Å and 7/12 of the Ni–V pairs at 4.88 Å (0.7 μB on V)", "energy_meV_per_magnetic_atom": 59}]}, "ground_state": {"method": "r²SCAN", "program": "dft", "energy_above_hull_meV_per_atom": 65}, "notes_on_the_results": {"notes": ["By their coarse meshes of k-points, the list's energies can be several meV off.", "This is the lowest state found from ten collinear starts. The list's distances and energies, per V or Ni atom, are from rougher runs with fewer k-points, on the structure relaxed from parallel spins. With the two compared states relaxed and with the full k-points, the best other state lies 51 meV per V or Ni atom higher. The list leaves out further states, from +103 up.", "It is a half-metal, with its gap in the minority spin."]}}